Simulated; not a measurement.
{"material": "amorphous Zn₅₅Sn₄₅ oxide", "nominal_atomic_percent": {"O": 59.18, "Sn": 18.37, "Zn": 22.45}, "how_its_cells_were_made": "The learned potential PET-MAD-S 1.6 cooled 6 melts of about 98 atoms (starting temperature 2800 to 3500 K) at 62 to 77 K/ps, with its pressure corrected to DFT's, to 45% of their starting temperature, and then to 300 K in a few ps. VASP, in r²SCAN+rVV10 without spin, then relaxed each glass's atoms and volume at 0 K. Springs kept the hot anions from pairing. So fast a quench leaves more disorder than a real glass has, and the composition may really crystallise or unmix.", "cell": "Number 6 of 6. One cell's values scatter about the glass's.", "atoms_in_the_cell": {"O": 58, "Sn": 18, "Zn": 22}, "structure": {"method": "A learned potential's quench, last relaxed in r²SCAN+rVV10 by our DFT code.", "cubic_cell_side_angstrom": 10.601, "positions_angstrom": {"O": [[0.17, 9.96, 3.24], [8.54, 4.65, 4.8], [6.48, 3.57, 9.57], [0.57, 0.41, 5.65], [9.02, 5.02, 1.65], [0.29, 6.98, 1.8], [9.86, 7.99, 4.54], [9.11, 2.67, 10.05], [3.79, 10.16, 9.57], [2.23, 1.41, 0.44], [4.3, 2.35, 9.25], [7.3, 7.01, 4.29], [2.14, 5.97, 6.77], [6.84, 2.44, 4.16], [2.17, 7.73, 3.99], [1.06, 10.56, 8.74], [8.03, 7.8, 6.79], [5.59, 8.79, 1.08], [2.38, 7.35, 8.95], [9.48, 2.52, 3.14], [6.24, 5.57, 7.35], [4.99, 1.0, 1.86], [7.79, 0.17, 2.27], [0.61, 5.13, 4.28], [4.56, 1.33, 4.71], [5.89, 9.87, 7.08], [4.58, 7.24, 6.02], [7.19, 2.95, 1.43], [1.14, 2.58, 8.5], [8.9, 0.34, 7.99], [4.68, 7.01, 3.28], [2.83, 9.82, 5.24], [5.64, 9.31, 3.78], [6.63, 0.75, 10.1], [10.36, 8.03, 9.59], [5.23, 7.61, 8.9], [3.32, 6.35, 1.03], [2.29, 9.27, 1.13], [6.13, 6.09, 1.27], [9.86, 5.73, 7.01], [3.32, 4.25, 3.56], [7.84, 0.24, 5.01], [2.06, 1.35, 3.09], [3.18, 1.23, 7.04], [0.42, 5.5, 9.69], [10.01, 0.11, 0.63], [0.65, 8.44, 6.95], [4.26, 4.21, 6.16], [4.28, 3.62, 1.14], [7.57, 8.89, 9.4], [6.36, 2.31, 7.2], [3.87, 5.05, 8.94], [6.0, 4.73, 3.66], [8.3, 8.0, 1.51], [9.48, 2.58, 6.48], [1.34, 4.02, 1.03], [8.17, 5.99, 9.71], [1.56, 2.93, 5.51]], "Sn": [[1.13, 0.24, 1.64], [2.49, 1.22, 5.1], [4.01, 8.4, 4.54], [6.53, 7.67, 2.56], [9.61, 6.67, 0.31], [4.57, 5.23, 2.27], [5.22, 3.81, 8.02], [0.56, 6.78, 8.04], [6.23, 0.61, 3.5], [2.34, 4.73, 5.25], [3.83, 6.64, 7.76], [0.91, 8.99, 5.11], [7.86, 3.9, 3.07], [0.02, 1.26, 7.43], [2.65, 1.26, 9.02], [7.17, 7.13, 8.43], [5.56, 2.29, 0.33], [8.94, 6.52, 5.45]], "Zn": [[2.13, 7.52, 2.04], [2.03, 9.08, 9.62], [8.8, 1.63, 1.14], [5.97, 5.92, 5.35], [5.03, 3.25, 4.62], [4.89, 7.19, 0.13], [9.73, 8.4, 2.68], [9.3, 0.64, 3.79], [5.68, 9.85, 8.97], [10.25, 3.48, 4.95], [5.03, 0.86, 6.68], [7.98, 4.24, 10.58], [2.37, 5.21, 10.33], [9.58, 9.78, 9.43], [7.35, 9.75, 0.59], [0.26, 3.46, 10.01], [7.75, 9.73, 6.61], [7.77, 2.09, 5.86], [0.34, 4.95, 2.4], [7.72, 1.84, 8.8], [2.64, 2.81, 1.89], [4.12, 10.12, 0.95]]}}, "density": {"method": "The volume that VASP's r²SCAN+rVV10 gave after the learned potential's quench.", "known_error": "It was 4% from the measured density (root mean square) in 45 oxide glasses and dense films.", "g_per_cm3": 6.28}, "thermal_conductivity": {"method": "Calculated by the harmonic theory of Allen and Feldman, in r²SCAN+rVV10 without spin, by our plane-wave PAW DFT code. That relaxed the cell's atoms again at its volume, to 0.003 eV/Å, and found its force constants by perturbation theory, at 500 eV and Γ. They were interpolated to 4×4×4 wavevectors, with the long-ranged forces of the Born charges. A mode's diffusivity sums its couplings to the others by the heat flux, and we gave that sum's delta function a Gaussian's standard deviation of 1 meV, which is four spacings of the lower half of the modes. The modes have Bose–Einstein statistics, and the structure is frozen at every temperature. Anharmonicity, the long free paths of sound waves, any electrons' heat and a film's interfaces are left out.", "known_error": "It usually reads low, and it failed its check on films. For about 55 bulk oxide glasses at room temperature, it gave a median 0.8 of the measured value, and 0.65 to 1.1 for eight in ten. About a quarter of those were measured as diffusivities, which we multiplied by our own heat capacities. For 19 oxide and nitride films the median was 0.8 too, but that range was 0.5 to 1.6, and it predicted the changes between one laboratory's films no better than assuming none. In–Zn and In–Ga–Zn oxides read 0.45 to 0.75, and no oxide of Hf or Zr could be checked. Other temperatures are nearly unchecked, and the cold values can be much lower still, as Si₃N₄'s was at 100 K.", "at_300_k_w_per_m_k": 0.835, "along_x_y_and_z_at_300_k_w_per_m_k": [0.812, 0.816, 0.877], "by_temperature_w_per_m_k": {"100 K": 0.473, "150 K": 0.621, "200 K": 0.721, "250 K": 0.788, "300 K": 0.835, "400 K": 0.891, "500 K": 0.922, "600 K": 0.94}}, "dielectric_response": {"method": "Perturbation theory in r²SCAN+rVV10 by our DFT code, on a shifted 2×2×2 mesh, with the ions' part from the harmonic modes at Γ. One soft mode can dominate that part in a cell.", "known_error": "These weren't themselves checked against measurements. In 356 oxide cells both constants were a median 2% above those of a method in VASP, whose static constant erred by about 25% against measured oxides. That one was 1.6 to 1.8 times too high for five of nine films with much La or Zr, and only 0.4 to 0.6 of the four highest measured constants, those of Nb₂O₅, SrTa₂O₆, LaLuO₃ and a bismuth borate.", "electronic_dielectric_constant": 4.32, "static_dielectric_constant": 15.3, "mean_born_charges_e": {"O": -2.09, "Sn": 4.05, "Zn": 2.19}}, "run_times": ["r²SCAN+rVV10 relaxation, perturbation theory with a field and Allen–Feldman sums in our DFT code (98 atoms): 654 s on 16 vCPUs (AMD EPYC)."]}